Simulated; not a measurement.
{"formula": "LaPdZn11", "space_group": "C2/m", "property": "orbital make-up of the electronic states", "method": {"name": "r²SCAN, with Löwdin's projections of the states", "program": "our DFT code", "known_error": "In our tests on 61 crystals, our DFT code and VASP agreed within 0.05 eV on a centre and 1 point on a share nine times in ten, but another choice of orbitals often changes a share by 10 to 60% of itself, and typically moves a centre by 0.1 eV, or by 0.3 for an early metal's d and 0.7 for a metal's p."}, "notes": ["Our DFT code projects the states on free atoms' orbitals, made orthogonal by Löwdin's method, and our own script averages over energy, so counts and shares are approximate.", "A shell's centre is the mean energy of the middle 80% of its filled states, over all its element's atoms, and its marks are the means around their 10% and 90% points. Its count includes its share of the bonds, so a formally empty shell has one too.", "In our tests against measurement (in arXiv:1505.05245 and arXiv:2007.11150), r²SCAN put the d states of Zn and Cd 1.6 to 3.2 eV too high.", "Energies are from the Fermi level, and states are counted down to −12 eV, or −17 for La 5d and Zn 3d. A shell may have gaps between its marks, so its centre is a mean and needn't be a level. Weight in a distant band can pull a mark far out, and the centre too.", "Densities of states are of both spins, and are converged to about 5%, except beside narrow peaks and in dips. Those at the Fermi level are averaged over about 0.1 eV, so beside a steep edge they take in its tail.", "The d shell of La is wide enough to take in part of the neighbours' states, so its weight in the filled states and at the Fermi level can be too high.", "The f shell of La is empty in the free atom, so its count is mixed in from other states, and its weight in the filled states and at the Fermi level depends much on the projection."], "caution": "Some of these results are doubtful; see the notes after them.", "structure": {"cell": {"a": 5.061, "b": 12.791, "c": 6.84, "beta": 111.58}, "sites": [["La", "2a", 0, 0, 0], ["Pd", "2c", 0, 0, 0.5], ["Zn", "2d", 0, 0.5, 0.5], ["Zn", "4e", 0.25, 0.25, 0], ["Zn", "8j", 0.1118, 0.386, 0.2272], ["Zn", "8j", 0.1691, 0.1774, 0.3581]], "relaxed_in": "r²SCAN", "starting_structure": "a calculated one from the Alexandria database"}, "values": {"filled_shells": {"La 5d": {"electrons_per_atom": 3.3, "centre_eV": -2.05, "lower_mark_eV": -6.5, "upper_mark_eV": -0.3}, "La 4f": {"electrons_per_atom": 0.2, "centre_eV": -1.88, "lower_mark_eV": -6.2, "upper_mark_eV": -0.2}, "Pd 4d": {"electrons_per_atom": 9.5, "centre_eV": -3.48, "lower_mark_eV": -5.4, "upper_mark_eV": -2.0}, "Zn 3d": {"electrons_per_atom": 10.0, "centre_eV": -7.56, "lower_mark_eV": -8.2, "upper_mark_eV": -7.0}}, "states_at_the_fermi_level_per_eV_per_atom": 0.32, "mean_states_per_eV_per_atom_in_ranges_from_the_fermi_level": {"−1.5 to 0 eV": 0.39, "−0.3 to 0 eV": 0.38, "0 to 0.3 eV": 0.27, "0 to 1.5 eV": 0.25}, "shares_at_the_fermi_level_percent": {"La 5d": 24, "Pd 4d": 6, "La 4f": 2, "Zn 3d": 2, "the rest": 67}, "states_at_the_fermi_level_per_eV_per_atom_of_its_element": {"La 5d": 0.98, "La 4f": 0.084, "Pd 4d": 0.23, "Zn 3d": 0.008}}, "ground_state": {"method": "r²SCAN", "program": "our DFT code", "energy_above_hull_meV_per_atom": 41, "magnetic_order": "none"}, "notes_on_the_results": {"notes": ["Within 1.5 eV of the Fermi level the density of states, per eV and atom and averaged over about 0.1 eV, is highest (0.44) at −0.70 eV. Within 1.5 eV of the Fermi level it is lowest (0.22) at +0.45 eV.", "The rest of the states lies in shells that aren't named, such as most elements' outer s, or in no orbital, as between the atoms. At the Fermi level it is so large that the named shells are a poor description. Most metals' empty p shells aren't projected on, so their neighbours' counts and shares take in part of that weight."]}, "run_times": {"this_property": ["Our DFT code, r²SCAN single point with density of states (13 atoms, 384 k-points, 2,475-point k-mesh for the density of states): 92 s on 16 vCPUs (AMD EPYC)."]}}